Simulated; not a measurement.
{"formula": "Li8PbO6", "space_group": "R-3", "property": "point defect", "of": {"defect": "interstitial H"}, "method": {"name": "r²SCAN supercell at one k-point, searched from several starting structures in PBEsol, corrected for its size, and set against HSE06's band edges", "program": "VASP 6.6.1, with our DFT code for the band edges and the permittivity, and pydefect 0.10.1 for the correction"}, "notes": ["Charges from +1 to −1 were calculated, in a supercell of 90 atoms whose images lie 9.9 Å apart. There, at one mean-value k-point, away from Γ, VASP relaxed ten defect structures with PBEsol, and then, with r²SCAN, the best at each charge that the defect held. A relaxation stops, often at its first step in the second functional, once it is predicted to gain under 4 meV more in the first or 8 meV in the second, and that gain is counted. One that runs out of steps may have up to 50 meV left. The size correction (after Kumagai and Oba) uses a static permittivity of 11.9 to 12.2 by axis.", "Only its likeliest places were calculated, so a lower one may have been missed. Only the nearest neighbours are listed, so longer bonds may be left out. In such a compound of Pb, HSE06's gap may be too wide as well as too narrow, and the levels' depths err with it. The edges' error also passes into the formation energies of charged states, and of those with a shallow or localised carrier.", "The remaining notes are on the crystal's structure and ground state.", "The gap in r²SCAN is typically 20 to 30% too narrow, by our tests."], "caution": "Some of these results are doubtful; see the notes after them.", "structure": {"cell": {"a": 5.521, "c": 15.626}, "sites": [["Li", "6c", 0, 0, 0.3491], ["Li", "18f", 0.0199, 0.3712, 0.8787], ["Pb", "3a", 0, 0, 0], ["O", "18f", 0.0083, 0.3559, 0.7507]], "relaxed_in": "r²SCAN", "starting_structure": "a measured one from the Crystallography Open Database"}, "values": {"host_band_gap_eV": 4.08, "stable_charges": [1, 0], "further_charges_may_be_stable": true, "transition_levels": [{"charges": "+1/0", "above_valence_band_eV": null, "below_conduction_band_eV": null}], "formation_energy_with_fermi_level_at_valence_band_top_eV": {"+1": -1.41, "0": null, "-1": 5.53}, "formation_energy_with_fermi_level_in_mid_gap_eV": 0.63, "growth_for_these_energies": {"favours_the_defect": "most", "chemical_potentials_from_elements_at_0_K_eV": {"H": -1.25}, "in_equilibrium_with": ["solid Li₂O from the Materials Project", "solid PbO from the Materials Project", "solid LiOH from the Materials Project"]}, "unpaired_electrons": {"+1": 0, "0": 1}}, "ground_state": {"method": "r²SCAN", "program": "our DFT code", "energy_above_hull_meV_per_atom": 0, "magnetic_order": "none"}, "notes_on_the_results": {"notes": ["Aligned by the mean electrostatic potential, HSE06's valence-band top lies 0.76 eV below r²SCAN's, and its conduction-band bottom 0.23 eV above r²SCAN's, whose gap is 3.10 eV with the supercell's settings. These values leave out spin–orbit coupling, which widens the ground state's gap by 0.02 eV. Unless it is said below, a deep level stays put while those edges move, so its depth changes by that edge's shift.", "It isn't known whether the defect can turn negative.", "At a charge of +1, it has 1 O at 0.99 Å. At a charge of 0 the defect has the localised electron. 30% of its orbital is on one Pb, with 55% in all on five O nearby. The Pb's 6 bonds to O, of 2.14 to 2.38 Å, lengthen by between 0.04 and 0.19 Å.", "At a charge of −1 it or the atoms near it can rearrange, but the best such structure that was found misses being stable by 0.13 eV where it comes nearest: it has 1 O at 0.97 Å.", "From H₂ gas at 1000 K and 1 bar, whatever else that would form, H⁺ costs −1.95 eV with the Fermi level at the valence-band top.", "The following capture's numbers are only for information, and aren't settled, since the energy of one of its two charges isn't. At a charge of 0 the defect can capture a hole from the valence-band top, which frees 2.73 eV. The atoms then move, by 1.9 amu^½ Å in mass-weighted distance, and give 1.24 eV to phonons, so the emission peaks at 1.50 eV. Of that relaxation, 0.41 eV is the correction for the cell's size, mostly for the ions' polarisation beyond it. The motion and its forces are only those within the cell. By the forces that set off that motion, the phonons' mean energy is 68 meV, and so the Huang–Rhys factor is 18. That makes the band 0.68 eV wide at half its height in the cold, and 0.73 eV at 300 K. The two states' parabolas cross 0.45 eV up, which is the classical barrier to capture without light. Any error in HSE06's gap passes into these energies.", "In r²SCAN the lowest state at a charge of −1 came from the proton's own structure, and lies 1.39 eV below the best from the other starting structures. From +1 to that state the H stays bonded to O, and one Pb–O bond lengthens from 2.18 to 2.47 Å.", "At a charge of 0 the electron is loosely trapped. In our tests such ones came out up to 1.1 eV deeper than in HSE06, so that charge's energy and levels aren't settled.", "These numbers aren't settled, and are only for information. With the Fermi level at the valence-band top, the formation energy came out at 1.32 eV at a charge of 0. A localised carrier's energy is from an orbital of the distorted cell without it, and moves with its band edge from r²SCAN to HSE06. Counted from the valence-band top, the runs put the level (+1/0) at 2.73 eV.", "H₂ and O₂ are taken as no richer than at 1000 K and 1 bar, and all else is at 0 K. Steam and hydrogen's other gaseous compounds are counted only as solids at 0 K, so in a crystal that hydrogen reduces easily the true formation energy is higher. With the Fermi level less than 1.41 eV above the valence-band top its energy is below zero, so it would form until it had pushed the Fermi level back."], "on_the_method": {"known_error": "This sort of defect wasn't checked systematically, but donors' levels deeper than 0.1 eV were 0.4 eV from measured ones on average, and anion vacancies' 0.6 eV; formation energies were 0.5 eV off for Schottky and Frenkel pairs, nearly all in halides, and a like calculation of neutral oxygen vacancies was 0.8 eV off."}}, "run_times": {"this_property": ["Our DFT code, r²SCAN single point (15 atoms, 4×4×4 k-mesh): 6 s on 4 vCPUs (AMD EPYC).", "Our DFT code, HSE06 single point with band energies (15 atoms, 50 k-points, bands at 2 k-points): 29 s on 16 vCPUs (AMD EPYC).", "Our DFT code, r²SCAN single point with band energies (15 atoms, 196 k-points, bands at 4 k-points): 7 s on 4 vCPUs (AMD EPYC).", "Our DFT code, r²SCAN DFPT Γ-point phonons, permittivity and Born charges with their ground state (15 atoms, 4×4×4 k-mesh, further k-points of its own for the field's response): 15 s on 16 vCPUs (AMD EPYC).", "pydefect, finite-size charge corrections, 18 runs: 2 to 4 s each on 4 vCPUs (Intel Xeon), summing to 42 s.", "Its runs, timed or not, include those on the perfect crystal, and any on an element, but not those behind its hull of competing phases."]}}